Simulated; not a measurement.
{"formula": "Cs2RbPdO2", "space_group": "Pnnm", "property": "relaxed structure and formation energy", "method": {"name": "r²SCAN+rVV10", "program": "dft"}, "notes": ["The hull is built from a list of measured and predicted phases of these elements, in the same method. Most of those were relaxed by a learned potential and then loosely by DFT, which in a few left the potential's cell as it was.", "In our tests the cohesive energies of 22 transition metals missed by 0.4 eV per atom on average, and a compound carries its elements' errors in proportion.", "The formation energy is relative to bcc Cs, bcc Rb, fcc Pd (ferromagnetic in r²SCAN+rVV10, unlike the real metal; the moments lower that metal by about 10 meV per Pd atom) and O₂ molecules.", "Our list of phases has no other structure of this formula, so none was compared.", "Its gap is called direct or indirect in the zone of the magnetic cell, which is twice as large as the crystal's primitive cell and folds its bands.", "Without a U, the gap in r²SCAN+rVV10 of a compound with moments on an open d shell can be several times too narrow.", "r²SCAN+rVV10 can choose the wrong magnetic order, or give one to a crystal that really has none."], "values": {"formation_energy_eV_per_atom": -1.01, "energy_above_hull_meV_per_atom": 77, "cohesive_energy_eV_per_atom": 3.1, "band_gap_eV": 0.26, "gap_is_direct": false, "least_direct_gap_eV": 0.34, "density_g_per_cm3": 5.09, "volume_Å3_per_atom": 26.6, "magnetic_order": "antiferromagnetic", "kind_of_order_is_decided_in_this_method": true, "net_moment_μB_per_formula_unit": 0.0, "dimensions_of_bonding": 3, "is_polar": false, "nearest_neighbours_Å": {"Pd–O": 1.95, "Cs–O": 2.87, "Rb–O": 2.97}, "neighbours": {"Cs": "3 O (2 at 2.87 and 1 at 2.89 Å) [CsO₃, with angles of 104 and 125°]", "Rb": "4 O at 2.97 Å [RbO₄ square, angles 81 to 99°]", "Pd": "2 O at 1.95 Å (180° apart)", "O": "1 Pd at 1.95 Å, 3 Cs (2 at 2.87 and 1 at 2.89 Å) and 2 Rb at 2.97 Å [OPdCs₃Rb₂ octahedron, angles 77 to 104°]"}, "shortest_distances_of_other_pairs_Å": {"Cs–Pd": 3.58, "Cs–Rb": 3.63, "Rb–Pd": 3.85, "Cs–Cs": 3.86}, "lowest_mixture_of_other_formulas": [{"formula": "Cs2O", "space_group": "R-3m", "share_of_atoms": 0.5, "formation_energy_eV_per_atom": -1.195, "structure_is_from": "the Materials Project"}, {"formula": "Rb2PdO2", "space_group": "Immm", "share_of_atoms": 0.417, "formation_energy_eV_per_atom": -1.175, "structure_is_by_analogy": true}, {"formula": "Pd", "share_of_atoms": 0.083}], "energy_above_that_mixture_meV_per_atom": 77}, "structure": {"cell": {"a": 6.235, "b": 11.362, "c": 4.507}, "sites": [["Cs", "4g", 0.3899, 0.2368, 0], ["Rb", "2a", 0, 0, 0], ["Pd", "2c", 0, 0.5, 0], ["O", "4g", 0.2515, 0.6016, 0]], "relaxed_in": "r²SCAN+rVV10", "before_relaxation": {"source": "a calculated one from the Alexandria database", "space_group": "Pnnm", "cell": {"a": 6.371, "b": 11.989, "c": 4.598}, "sites": [["Cs", "4g", 0.4183, 0.2265, 0], ["Rb", "2a", 0, 0, 0], ["Pd", "2c", 0, 0.5, 0], ["O", "4g", 0.2407, 0.604, 0]]}}, "notes_on_the_results": {"notes": ["DFT reaches this structure both by itself and after a learned potential has taken the relaxation's first steps. No distortion of lower symmetry was looked for, except any that an order of spins or orbitals brings, so the crystal may be unstable against one."], "on_the_method": {"known_error": "On compounds with a large volume per atom in our tests, it missed measured formation enthalpies by 0.06 eV per atom and volumes by 1.7% on average. Its competing phases and elements may have used any of our builds. Put on one zero, their energies agreed within 0.13 meV per atom in nine of ten, but about one magnetic run in fifty ended in another state."}}, "run_times": {"relaxation_and_ground_state": ["The learned potential PET-MAD, first guess at the structure, which DFT may not use (12 atoms): 10 s on 4 vCPUs (AMD EPYC).", "r²SCAN+rVV10 single point, 3 runs (12 atoms): from 8 s (96 k-points, light settings) to 13 s (30 k-points, spin-polarised) on 4 vCPUs (AMD EPYC), summing to 31 s.", "r²SCAN+rVV10 single point, 10 runs (spin-polarised): from 5 s (12 atoms, 96 k-points, light settings) to 69 s (24 atoms, 144 k-points) on 16 vCPUs, summing to 3.0 min.", "r²SCAN+rVV10 relaxation, 3 runs (12 atoms, spin-polarised): from 11 s (48 k-points, 2 steps) to 18 s (30 k-points, 5 steps) on 16 vCPUs, summing to 47 s.", "r²SCAN+rVV10 single point with band energies, 2 runs (24 atoms, 144 k-points, spin-polarised): 61 s (bands at 84 k-points) and 97 s (bands at 38 k-points) on 16 vCPUs.", "Together these used 1.8 vCPU-hours."]}}